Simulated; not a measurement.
{"formula": "KCu3Te2", "space_group": "C2/m", "property": "self-trapping of a carrier as a small polaron", "of": {"carrier": "electron"}, "method": {"name": "r²SCAN supercell at one k-point, searched from several distortions in PBEsol, with the carrier's self-interaction avoided by taking its energy from an orbital of the distorted, neutral cell and its forces from a run with a twentieth of it", "program": "VASP 6.6.1, with our DFT code for the permittivities", "known_error": "In 34 cases in oxides and halides, of which only three were free holes, it agreed with measurement on whether a carrier traps itself."}, "notes": ["A starting distortion around a single atom was calculated for Cu, and for no other element.", "Only a few of the crystal's bonds and sites were distorted, so a trap elsewhere isn't ruled out.", "The values leave out spin–orbit coupling.", "The remaining notes are on the crystal's structure and ground state.", "r²SCAN puts Cu's and Ag's filled d levels too high, so such a compound's gap is typically 0.6 to 1.1 eV too narrow, and can close."], "structure": {"cell": {"a": 16.455, "b": 4.233, "c": 8.694, "beta": 111.02}, "sites": [["K", "4i", 0.1312, 0, 0.0438], ["Cu", "4i", 0.0863, 0, 0.4147], ["Cu", "4i", 0.3004, 0, 0.5227], ["Cu", "4i", 0.4173, 0, 0.4094], ["Te", "4i", 0.2034, 0, 0.6993], ["Te", "4i", 0.4782, 0, 0.7513]], "relaxed_in": "r²SCAN", "starting_structure": "a measured one from the Crystallography Open Database"}, "values": {"trapping_energy_eV": 0.0}, "ground_state": {"method": "r²SCAN", "program": "our DFT code", "energy_above_hull_meV_per_atom": 20, "magnetic_order": "none"}, "notes_on_the_results": {"notes": ["The supercell has 48 atoms, and its images lie 9.8 Å apart. In that cell, at one mean-value k-point, away from Γ, VASP relaxed four starting distortions with PBEsol, in which none bound the electron, and then the likeliest of them with r²SCAN. In r²SCAN, at that k-point, the undistorted cell's lowest empty orbital is 64% on Cu, 21% on Te and 15% on K, counting only what lies within spheres about the atoms, which would miss much of it if it is s-like.", "No self-trapped electron was found. From the likeliest starting structure it spread too far to count as localised in both functionals, even when the forces that it exerts on the atoms were artificially increased. So the trapping energy is given as 0. A large polaron, wider than the cell, isn't ruled out."]}, "run_times": {"this_property": ["Our DFT code, r²SCAN single point (12 atoms, 36 k-points): 8 s on 4 vCPUs (Intel Xeon 6975P-C).", "Our DFT code, r²SCAN DFPT Γ-point phonons, permittivity and Born charges with their ground state (12 atoms, 96 k-points, further k-points of its own for the field's response): 2.1 min on 16 vCPUs (Intel Xeon)."]}}